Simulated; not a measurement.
{"formula": "BiPoI", "space_group": "P3m1", "property": "orbital make-up of the electronic states", "method": {"name": "r²SCAN+rVV10, with Löwdin's projections of the states", "program": "our DFT code", "known_error": "In our tests on 61 crystals, our DFT code and VASP agreed within 0.05 eV on a centre and 1 point on a share nine times in ten, but another choice of orbitals often changes a share by 10 to 60% of itself, and typically moves a centre by 0.1 eV, or by 0.3 for an early metal's d and 0.7 for a metal's p."}, "notes": ["Our DFT code projects the states on free atoms' orbitals, made orthogonal by Löwdin's method, and our own script averages over energy, so counts and shares are approximate.", "A shell's centre is the mean energy of the middle 80% of its filled states, over all its element's atoms, and its marks are the means around their 10% and 90% points. Its count includes its share of the bonds, so a formally empty shell has one too.", "Energies are from the valence-band top, and states are counted down to −17 eV. A shell may have gaps between its marks, so its centre is a mean and needn't be a level. Weight in a distant band can pull a mark far out, and the centre too.", "The shares of the highest filled and the lowest empty state are means over any states that are degenerate with them. Those within 0.3 eV can differ, since a flatter band nearby can outweigh that state.", "The rest of the states lies in shells that aren't named, such as most elements' outer s, or in no orbital, as between the atoms.", "These states are calculated without spin–orbit coupling, which would split Bi 6p, I 5p and Po 6p, and could mix or swap the make-up of the band edges.", "The remaining notes are on the crystal's structure and ground state.", "Nearly all the compounds of Po from which the hull is built are copies of like elements' compounds, so a missing competing phase is likelier than usual.", "Without spin–orbit coupling, the gap in r²SCAN+rVV10 of a compound of Pb, Bi or Po can be far wider than the real one, as it is in PbTe and Bi₂Te₃.", "With spin–orbit coupling a gap in r²SCAN+rVV10 is usually too narrow, so it needn't be nearer the real one than the gap without."], "structure": {"cell": {"a": 4.413, "c": 6.976}, "sites": [["Bi", "1a", 0, 0, 0], ["Po", "1b", "1/3", "2/3", 0.2551], ["I", "1c", "2/3", "1/3", 0.6965]], "relaxed_in": "r²SCAN+rVV10", "starting_structure": "a calculated one, made by putting other elements into a structure from the Materials Project or the Crystallography Open Database, with its cell estimated from like compounds, by learned potentials and a fit to DFT's volumes"}, "values": {"filled_shells": {"Bi 6s": {"electrons_per_atom": 2.0, "centre_eV": -10.56, "lower_mark_eV": -13.2, "upper_mark_eV": -5.2}, "Bi 6p": {"electrons_per_atom": 2.6, "centre_eV": null, "lower_mark_eV": null, "upper_mark_eV": -1.3}, "Po 6p": {"electrons_per_atom": 4.1, "centre_eV": -2.02, "lower_mark_eV": -4.7, "upper_mark_eV": -0.7}, "I 5p": {"electrons_per_atom": 5.3, "centre_eV": -2.23, "lower_mark_eV": -3.8, "upper_mark_eV": -0.9}}, "shares_within_0.3_eV_of_the_valence_band_top_percent": {"Po 6p": 55, "I 5p": 25, "Bi 6s": 9, "Bi 6p": 8, "the rest": 3}, "shares_within_0.3_eV_of_the_conduction_band_bottom_percent": {"Bi 6p": 67, "Po 6p": 10, "I 5p": 9, "the rest": 13}, "shares_of_the_highest_filled_state_percent": {"Po 6p": 63, "I 5p": 23, "Bi 6s": 11, "the rest": 3}, "shares_of_the_lowest_empty_state_percent": {"Bi 6p": 74, "I 5p": 8, "Po 6p": 2, "the rest": 16}}, "ground_state": {"method": "r²SCAN+rVV10", "program": "our DFT code", "energy_above_hull_meV_per_atom": 0, "magnetic_order": "none"}, "notes_on_the_results": {"notes": ["Part of Bi 6p lies far down, among the s bands, which pull its lower mark down to −8.2 eV, and can pull its centre too, which comes out at −3.09 eV, so neither is given as a value."]}, "run_times": {"this_property": ["Our DFT code, r²SCAN+rVV10 single point with density of states (3 atoms, 320 k-points, 1,800-point k-mesh for the density of states): 41 s on 4 vCPUs (Intel Xeon)."]}}